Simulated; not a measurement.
{"formula": "Bi2ZnPtO6", "space_group": "P2_1/c", "property": "infrared spectrum", "method": {"name": "r²SCAN, from the harmonic vibrations at Γ and the Born charges", "program": "dft", "known_error": "In our tests of r²SCAN on 200 measured infrared and Raman lines of 41 crystals, half of the frequencies were within 1.6% and nine in ten within 7%, soft ones worst, but no intensity was compared with a measurement."}, "notes": ["By symmetry, the optical modes are 12Ag + 12Bg, seen in Raman spectra alone; and 17Au + 16Bu, seen in infrared spectra alone.", "Only a few kinds of bond are examined in naming a mode's motion, so it may also stretch others.", "The lines are at their harmonic, transverse frequencies. Stability away from Γ wasn't calculated. Intensities are areas, averaged over directions and for a mole of the formula as it's written. A relative one has the largest as 100, and is null where symmetry forbids the line. Brackets give the direction of the field that is absorbed. Only the main shares of the kinetic energy are given.", "The values leave out spin–orbit coupling.", "The remaining notes are on the crystal's structure and ground state.", "The gap of an oxide of Zn, Cd, In or tetravalent Sn in r²SCAN is often half the real one."], "values": {"infrared_active_lines": 33, "strongest_line_cm-1": 359, "its_intensity_km_per_mol": 1117, "total_intensity_km_per_mol": 8231, "highest_polar_longitudinal_frequency_cm-1": 607, "lines": [{"frequency_cm-1": 63, "symmetry": "Au (∥ b)", "relative_intensity": 1, "raman_active": false, "kinetic_energy": "Bi 85%"}, {"frequency_cm-1": 70, "symmetry": "Au (∥ b)", "relative_intensity": 0, "raman_active": false, "kinetic_energy": "Bi 70%"}, {"frequency_cm-1": 76, "symmetry": "Ag", "relative_intensity": null, "raman_active": true, "kinetic_energy": "Bi 98%"}, {"frequency_cm-1": 77, "symmetry": "Bg", "relative_intensity": null, "raman_active": true, "kinetic_energy": "Bi 99%"}, {"frequency_cm-1": 91, "symmetry": "Bu (⊥ b)", "relative_intensity": 1, "raman_active": false, "kinetic_energy": "Bi 74%, Zn 23%"}, {"frequency_cm-1": 102, "symmetry": "Ag", "relative_intensity": null, "raman_active": true, "kinetic_energy": "Bi 94%"}, {"frequency_cm-1": 107, "symmetry": "Bu (⊥ b)", "relative_intensity": 12, "raman_active": false, "kinetic_energy": "Pt 44%, Bi 27%, Zn 17%"}, {"frequency_cm-1": 108, "symmetry": "Au (∥ b)", "relative_intensity": 25, "raman_active": false, "kinetic_energy": "Pt 40%, Zn 25%, Bi 23%"}, {"frequency_cm-1": 112, "symmetry": "Au (∥ b)", "relative_intensity": 14, "raman_active": false, "kinetic_energy": "Zn 46%, Pt 29%, Bi 17%"}, {"frequency_cm-1": 116, "symmetry": "Bg", "relative_intensity": null, "raman_active": true, "kinetic_energy": "Bi 97%"}, {"frequency_cm-1": 117, "symmetry": "Bu (⊥ b)", "relative_intensity": 11, "raman_active": false, "kinetic_energy": "Zn 52%, Bi 32%"}, {"frequency_cm-1": 118, "symmetry": "Ag", "relative_intensity": null, "raman_active": true, "kinetic_energy": "Bi 99%"}, {"frequency_cm-1": 131, "symmetry": "Bu (⊥ b)", "relative_intensity": 12, "raman_active": false, "kinetic_energy": "Pt 56%, Bi 17%, Zn 16%"}, {"frequency_cm-1": 138, "symmetry": "Bg", "relative_intensity": null, "raman_active": true, "kinetic_energy": "Bi 90%"}, {"frequency_cm-1": 143, "symmetry": "Au (∥ b)", "relative_intensity": 7, "raman_active": false, "kinetic_energy": "Zn 67%, Pt 21%"}, {"frequency_cm-1": 159, "symmetry": "Au (∥ b)", "relative_intensity": 4, "raman_active": false, "kinetic_energy": "Pt 66%, Zn 25%"}, {"frequency_cm-1": 160, "symmetry": "Bu (⊥ b)", "relative_intensity": 61, "raman_active": false, "kinetic_energy": "Zn 34%, Pt 34%, O 17%"}, {"frequency_cm-1": 165, "symmetry": "Bu (⊥ b)", "relative_intensity": 26, "raman_active": false, "kinetic_energy": "Zn 59%, Pt 24%"}, {"frequency_cm-1": 195, "symmetry": "Au (∥ b)", "relative_intensity": 2, "raman_active": false, "kinetic_energy": "Pt 34%, Bi 32%, Zn 24%"}, {"frequency_cm-1": 214, "symmetry": "Au (∥ b)", "relative_intensity": 9, "raman_active": false, "kinetic_energy": "Zn 82%"}, {"frequency_cm-1": 222, "symmetry": "Ag", "relative_intensity": null, "raman_active": true, "kinetic_energy": "O 95%"}, {"frequency_cm-1": 224, "symmetry": "Bu (⊥ b)", "relative_intensity": 10, "raman_active": false, "kinetic_energy": "Zn 81%"}, {"frequency_cm-1": 257, "symmetry": "Bg", "relative_intensity": null, "raman_active": true, "kinetic_energy": "O 93%"}, {"frequency_cm-1": 275, "symmetry": "Ag", "relative_intensity": null, "raman_active": true, "kinetic_energy": "O 97%"}, {"frequency_cm-1": 276, "symmetry": "Bg", "relative_intensity": null, "raman_active": true, "kinetic_energy": "O 98%"}, {"frequency_cm-1": 285, "symmetry": "Ag", "relative_intensity": null, "raman_active": true, "kinetic_energy": "O 99%"}, {"frequency_cm-1": 295, "symmetry": "Bu (⊥ b)", "relative_intensity": 50, "raman_active": false, "kinetic_energy": "O 88%"}, {"frequency_cm-1": 299, "symmetry": "Ag", "relative_intensity": null, "raman_active": true, "kinetic_energy": "O 100%"}, {"frequency_cm-1": 307, "symmetry": "Au (∥ b)", "relative_intensity": 25, "raman_active": false, "kinetic_energy": "O 97%"}, {"frequency_cm-1": 309, "symmetry": "Bu (⊥ b)", "relative_intensity": 44, "raman_active": false, "kinetic_energy": "O 93%"}, {"frequency_cm-1": 312, "symmetry": "Bg", "relative_intensity": null, "raman_active": true, "kinetic_energy": "O 98%"}, {"frequency_cm-1": 317, "symmetry": "Au (∥ b)", "relative_intensity": 39, "raman_active": false, "kinetic_energy": "O 86%"}, {"frequency_cm-1": 327, "symmetry": "Bg", "relative_intensity": null, "raman_active": true, "kinetic_energy": "O 100%"}, {"frequency_cm-1": 342, "symmetry": "Au (∥ b)", "relative_intensity": 26, "raman_active": false, "kinetic_energy": "O 96%"}, {"frequency_cm-1": 350, "symmetry": "Bu (⊥ b)", "relative_intensity": 13, "raman_active": false, "kinetic_energy": "O 98%"}, {"frequency_cm-1": 357, "symmetry": "Bg", "relative_intensity": null, "raman_active": true, "kinetic_energy": "O 98%"}, {"frequency_cm-1": 359, "symmetry": "Bu (⊥ b)", "relative_intensity": 100, "raman_active": false, "kinetic_energy": "O 78%, Pt 21%"}, {"frequency_cm-1": 361, "symmetry": "Ag", "relative_intensity": null, "raman_active": true, "kinetic_energy": "O 100%"}, {"frequency_cm-1": 374, "symmetry": "Au (∥ b)", "relative_intensity": 4, "raman_active": false, "kinetic_energy": "O 87%"}, {"frequency_cm-1": 394, "symmetry": "Ag", "relative_intensity": null, "raman_active": true, "kinetic_energy": "O 100%"}, {"frequency_cm-1": 397, "symmetry": "Au (∥ b)", "relative_intensity": 6, "raman_active": false, "kinetic_energy": "O 96%"}, {"frequency_cm-1": 400, "symmetry": "Bu (⊥ b)", "relative_intensity": 35, "raman_active": false, "kinetic_energy": "O 89%"}, {"frequency_cm-1": 444, "symmetry": "Au (∥ b)", "relative_intensity": 6, "raman_active": false, "kinetic_energy": "O 96%"}, {"frequency_cm-1": 471, "symmetry": "Bg", "relative_intensity": null, "raman_active": true, "kinetic_energy": "O 99%"}, {"frequency_cm-1": 472, "symmetry": "Bu (⊥ b)", "relative_intensity": 22, "raman_active": false, "kinetic_energy": "O 97%"}, {"frequency_cm-1": 499, "symmetry": "Bu (⊥ b)", "relative_intensity": 25, "raman_active": false, "kinetic_energy": "O 91%", "motion": "stretches Pt–O"}, {"frequency_cm-1": 504, "symmetry": "Au (∥ b)", "relative_intensity": 35, "raman_active": false, "kinetic_energy": "O 90%", "motion": "stretches Pt–O"}, {"frequency_cm-1": 527, "symmetry": "Bu (⊥ b)", "relative_intensity": 60, "raman_active": false, "kinetic_energy": "O 92%", "motion": "stretches Pt–O and Zn–O"}, {"frequency_cm-1": 530, "symmetry": "Au (∥ b)", "relative_intensity": 16, "raman_active": false, "kinetic_energy": "O 90%", "motion": "stretches Pt–O"}, {"frequency_cm-1": 538, "symmetry": "Ag", "relative_intensity": null, "raman_active": true, "kinetic_energy": "O 100%", "motion": "stretches Pt–O"}, {"frequency_cm-1": 538, "symmetry": "Bg", "relative_intensity": null, "raman_active": true, "kinetic_energy": "O 100%", "motion": "stretches Pt–O"}, {"frequency_cm-1": 558, "symmetry": "Ag", "relative_intensity": null, "raman_active": true, "kinetic_energy": "O 100%", "motion": "stretches Pt–O"}, {"frequency_cm-1": 561, "symmetry": "Bu (⊥ b)", "relative_intensity": 28, "raman_active": false, "kinetic_energy": "O 92%", "motion": "stretches Pt–O and Zn–O"}, {"frequency_cm-1": 571, "symmetry": "Bg", "relative_intensity": null, "raman_active": true, "kinetic_energy": "O 100%", "motion": "stretches Pt–O"}, {"frequency_cm-1": 576, "symmetry": "Au (∥ b)", "relative_intensity": 7, "raman_active": false, "kinetic_energy": "O 91%", "motion": "stretches Pt–O"}, {"frequency_cm-1": 613, "symmetry": "Ag", "relative_intensity": null, "raman_active": true, "kinetic_energy": "O 100%", "motion": "stretches Pt–O and Zn–O"}, {"frequency_cm-1": 617, "symmetry": "Bg", "relative_intensity": null, "raman_active": true, "kinetic_energy": "O 100%", "motion": "stretches Pt–O and Zn–O"}]}, "structure": {"cell": {"a": 5.551, "b": 5.816, "c": 9.491, "beta": 124.14}, "sites": [["Bi", "4e", 0.2349, 0.0669, 0.7291], ["Zn", "2a", 0, 0, 0], ["Pt", "2d", 0.5, 0, 0.5], ["O", "4e", 0.1594, 0.0431, 0.256], ["O", "4e", 0.2048, 0.6762, 0.021], ["O", "4e", 0.3509, 0.2274, 0.0657]], "relaxed_in": "r²SCAN", "starting_structure": "a calculated one from the Alexandria database"}, "ground_state": {"method": "r²SCAN", "program": "dft", "energy_above_hull_meV_per_atom": 44, "magnetic_order": "none"}, "notes_on_the_results": {"notes": ["The Born charges, as means over directions and each element's atoms, are 4.71 for Bi, 2.85 for Zn, 2.50 for Pt and −2.46 for O. A line's dipole needn't follow from the mean Born charges, since their principal values run from 1.55 to 3.46 for Pt and from −3.25 to −1.36 for O."]}, "run_times": {"this_property": ["r²SCAN DFPT Γ-point phonons, permittivity and Born charges with their ground state (20 atoms, 60 k-points, further k-points of its own for the field's response): 3.0 min on 16 vCPUs (Intel Xeon)."]}}